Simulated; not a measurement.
{"material": "amorphous La₅₀Sr₅₀ oxide", "nominal_atomic_percent": {"La": 22.22, "O": 55.56, "Sr": 22.22}, "how_its_cells_were_made": "The learned potential PET-MAD-S 1.6 cooled 6 melts of about 99 atoms (starting temperature 3900 to 4300 K) at 85 to 280 K/ps, with its pressure corrected to DFT's, to 45% of their starting temperature, and then to 300 K in a few ps. VASP, in r²SCAN+rVV10 without spin, then relaxed each glass's atoms and volume at 0 K. Springs kept the hot anions from pairing. So fast a quench leaves more disorder than a real glass has, and the composition may really crystallise or unmix.", "cell": "Number 3 of 6. One cell's values scatter about the glass's.", "atoms_in_the_cell": {"La": 22, "O": 55, "Sr": 22}, "structure": {"method": "A learned potential's quench, last relaxed in r²SCAN+rVV10 by our DFT code.", "cubic_cell_side_angstrom": 12.347, "positions_angstrom": {"La": [[12.24, 6.99, 10.29], [8.1, 9.17, 1.47], [8.03, 12.23, 11.65], [8.26, 8.84, 5.32], [2.75, 8.05, 0.82], [7.16, 11.94, 4.29], [11.48, 7.76, 2.59], [9.47, 6.01, 12.29], [7.38, 3.72, 5.8], [4.74, 6.39, 6.89], [8.18, 6.48, 8.17], [3.38, 12.22, 5.39], [1.56, 11.34, 1.76], [6.64, 9.1, 10.57], [6.25, 5.61, 0.94], [2.21, 8.86, 6.22], [10.32, 12.19, 2.24], [4.28, 0.0, 10.03], [0.7, 0.57, 7.85], [7.34, 3.39, 10.46], [4.31, 2.75, 7.62], [10.61, 3.51, 8.46]], "O": [[11.46, 5.69, 3.99], [6.71, 2.95, 8.18], [4.62, 6.89, 1.94], [4.99, 0.1, 7.81], [6.89, 7.18, 6.08], [9.26, 7.19, 2.2], [9.55, 8.07, 7.23], [8.03, 4.02, 0.42], [11.64, 2.38, 6.75], [1.61, 9.85, 12.26], [7.77, 1.4, 5.72], [1.56, 11.09, 6.36], [0.13, 8.2, 5.16], [9.47, 10.69, 0.41], [6.61, 10.43, 0.08], [6.18, 7.44, 8.87], [9.02, 1.77, 10.38], [4.59, 9.98, 10.06], [11.91, 10.19, 2.49], [12.2, 2.28, 9.71], [10.76, 1.88, 3.46], [5.11, 4.26, 5.87], [7.42, 10.59, 6.39], [9.23, 4.84, 6.86], [7.44, 7.51, 12.19], [6.92, 9.66, 3.45], [3.33, 2.13, 9.65], [2.39, 1.71, 6.49], [3.41, 9.93, 2.2], [6.11, 1.31, 11.33], [7.39, 4.18, 3.58], [3.22, 0.56, 0.55], [1.98, 11.89, 9.6], [4.14, 10.01, 5.59], [10.99, 4.48, 0.77], [3.47, 7.01, 5.08], [1.27, 6.97, 2.13], [3.29, 8.09, 8.01], [3.65, 4.88, 8.37], [1.77, 3.45, 11.9], [11.94, 9.09, 9.64], [11.92, 0.29, 0.44], [1.76, 0.41, 3.68], [11.12, 11.74, 7.13], [5.08, 0.56, 3.56], [9.15, 5.16, 10.0], [5.52, 4.89, 11.27], [11.21, 7.62, 12.31], [2.06, 7.02, 11.01], [7.92, 10.87, 9.67], [7.93, 0.23, 1.98], [9.57, 11.16, 4.26], [12.04, 5.38, 8.52], [4.93, 3.63, 1.68], [2.14, 3.94, 3.41]], "Sr": [[0.95, 4.68, 1.31], [10.05, 10.12, 8.43], [11.89, 10.56, 5.03], [7.37, 0.47, 7.97], [4.19, 6.5, 10.02], [1.43, 6.03, 4.32], [2.15, 9.55, 9.86], [11.59, 10.07, 11.93], [9.86, 4.26, 2.97], [6.96, 2.44, 2.03], [5.39, 9.84, 7.6], [3.32, 1.99, 2.54], [4.47, 4.94, 3.65], [0.65, 2.42, 4.67], [4.77, 8.62, 3.71], [1.38, 1.1, 11.34], [1.65, 4.0, 9.55], [10.08, 0.96, 5.61], [11.14, 6.4, 6.33], [10.87, 2.43, 11.84], [5.06, 11.57, 1.44], [4.13, 2.97, 11.84]]}}, "density": {"method": "The volume that VASP's r²SCAN+rVV10 gave after the learned potential's quench.", "known_error": "It was 4% from the measured density (root mean square) in 45 oxide glasses and dense films.", "g_per_cm3": 5.17}, "thermal_conductivity": {"method": "Calculated by the harmonic theory of Allen and Feldman, in r²SCAN+rVV10 without spin, by our plane-wave PAW DFT code. That relaxed the cell's atoms again at its volume, to 0.003 eV/Å, and found its force constants by perturbation theory, at 500 eV and Γ. They were interpolated to 4×4×4 wavevectors, with the long-ranged forces of the Born charges. A mode's diffusivity sums its couplings to the others by the heat flux, and we gave that sum's delta function a Gaussian's standard deviation of 0.73 meV, which is four spacings of the lower half of the modes. The modes have Bose–Einstein statistics, and the structure is frozen at every temperature. Anharmonicity, the long free paths of sound waves, any electrons' heat and a film's interfaces are left out.", "known_error": "It usually reads low, and it failed its check on films. For about 55 bulk oxide glasses at room temperature, it gave a median 0.8 of the measured value, and 0.65 to 1.1 for eight in ten. About a quarter of those were measured as diffusivities, which we multiplied by our own heat capacities. For 19 oxide and nitride films the median was 0.8 too, but that range was 0.5 to 1.6, and it predicted the changes between one laboratory's films no better than assuming none. In–Zn and In–Ga–Zn oxides read 0.45 to 0.75, and no oxide of Hf or Zr could be checked. Other temperatures are nearly unchecked, and the cold values can be much lower still, as Si₃N₄'s was at 100 K.", "cautions": ["Some of these results are doubtful; see the notes after them."], "at_300_k_w_per_m_k": 0.659, "along_x_y_and_z_at_300_k_w_per_m_k": [0.668, 0.682, 0.627], "by_temperature_w_per_m_k": {"100 K": 0.435, "150 K": 0.539, "200 K": 0.599, "250 K": 0.636, "300 K": 0.659, "400 K": 0.685, "500 K": 0.699, "600 K": 0.706}, "notes_on_the_results": {"cautions": ["In this cell, some interpolated modes away from Γ are imaginary, and are left out."]}}, "dielectric_response": {"method": "Perturbation theory in r²SCAN+rVV10 by our DFT code, on a shifted 2×2×2 mesh, with the ions' part from the harmonic modes at Γ. One soft mode can dominate that part in a cell.", "known_error": "These weren't themselves checked against measurements. In 356 oxide cells both constants were a median 2% above those of a method in VASP, whose static constant erred by about 25% against measured oxides. That one was 1.6 to 1.8 times too high for five of nine films with much La or Zr, and only 0.4 to 0.6 of the four highest measured constants, those of Nb₂O₅, SrTa₂O₆, LaLuO₃ and a bismuth borate.", "electronic_dielectric_constant": 3.75, "static_dielectric_constant": 19.9, "mean_born_charges_e": {"La": 3.82, "O": -2.48, "Sr": 2.39}}, "notes_on_the_results": {"remarks": ["4 of the 6 melts showed Bragg peaks at first, and ended amorphous only when cooled again, faster."]}, "run_times": ["r²SCAN+rVV10 relaxation, perturbation theory with a field and Allen–Feldman sums in our DFT code (99 atoms): 818 s on 16 vCPUs (AMD EPYC)."]}